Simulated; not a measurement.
{"formula": "SrHfSi3O9", "space_group": "P-6c2", "property": "point defect", "of": {"defect": "Al on Si's site"}, "method": {"name": "r²SCAN supercell at one k-point, searched from several starting structures in PBEsol, relaxed in VASP, given its energies by single points in our DFT code, corrected for its size, and set against HSE06's band edges", "program": "VASP 6.6.1 for the supercells' structures, with our DFT code for their energies, our DFT code for the band edges and the permittivity, and pydefect 0.10.1 for the correction", "known_error": "Twenty-four acceptors' levels were 0.26 eV from measured ones on average, and mostly too deep, and localised holes were up to 0.8 eV too deep; formation energies were 0.5 eV off for Schottky and Frenkel pairs, nearly all in halides, and a like calculation of neutral oxygen vacancies was 0.8 eV off. All those tests but the oxygen vacancies' had VASP's energies for the supercells, and not our DFT code's. The cells weren't relaxed again in our DFT code, which would usually change the energies only slightly. A capture's relaxation and emission peak are more sensitive to that."}, "notes": ["Charges from +1 to −1 were calculated, in a supercell of 84 atoms whose images lie 10.0 Å apart. There, at one mean-value k-point, away from Γ, VASP relaxed nine defect structures with PBEsol, and then, with r²SCAN, the best at each charge that the defect held. A relaxation stops, often at its first step in the second functional, once it is predicted to gain under 4 meV more in the first or 8 meV in the second, and that gain is counted. One that runs out of steps may have up to 50 meV left. The size correction (after Kumagai and Oba) uses a static permittivity of 8.3.", "The remaining notes are on the crystal's structure and ground state.", "The gap in r²SCAN is typically 20 to 30% too narrow, by our tests."], "caution": "Some of these results are doubtful; see the notes after them.", "values": {"host_band_gap_eV": 6.54, "stable_charges": [0, -1], "further_charges_may_be_stable": true, "transition_levels": [{"charges": "0/-1", "above_valence_band_eV": 1.76, "below_conduction_band_eV": 4.79, "kind": "hole localised at the defect"}], "formation_energy_with_fermi_level_at_valence_band_top_eV": {"0": 2.19, "-1": 3.95}, "formation_energy_with_fermi_level_in_mid_gap_eV": 0.68, "growth_for_these_energies": {"favours_the_defect": "most", "chemical_potentials_from_elements_at_0_K_eV": {"Al": -6.83, "Si": -6.86}, "in_equilibrium_with": ["O₂ gas at 1000 K and 1 bar", "solid SiO₂ from the Materials Project", "solid SrHfSi₂O₇ from OQMD", "solid HfSiO₄ from the Materials Project", "solid SrAl₂Si₂O₈ from the Materials Project"]}, "unpaired_electrons": {"0": 1, "-1": 0}, "capture_of_a_carrier": {"charge_before": 0, "captures": "electron", "zero_phonon_line_eV": 4.79, "relaxation_energy_eV": 1.58, "mean_phonon_energy_meV": 59, "huang_rhys_factor": 26.6, "classical_barrier_to_nonradiative_capture_eV": 1.62, "emission_peak_if_radiative_eV": 3.21, "emission_width_at_300_K_eV": 0.8}}, "structure": {"cell": {"a": 6.622, "c": 10.036}, "sites": [["Sr", "2a", 0, 0, 0], ["Hf", "2c", "1/3", "2/3", 0], ["Si", "6k", 0.4333, 0.052, 0.25], ["O", "6k", 0.419, 0.2912, 0.25], ["O", "12l", 0.0877, 0.394, 0.1157]], "relaxed_in": "r²SCAN", "starting_structure": "a guess, made by putting other elements into another crystal's structure, and relaxing or resizing it with learned potentials"}, "ground_state": {"method": "r²SCAN", "program": "our DFT code", "energy_above_hull_meV_per_atom": 2, "magnetic_order": "none"}, "notes_on_the_results": {"notes": ["Aligned by the mean electrostatic potential, HSE06's valence-band top lies 0.81 eV below r²SCAN's, and its conduction-band bottom 0.33 eV above r²SCAN's, whose gap is 5.40 eV with the supercell's settings. These values leave out spin–orbit coupling, which hardly changes the ground state's gap. Unless it is said below, a deep level stays put while those edges move, so its depth changes by that edge's shift.", "The formation energies and levels are from single points in our DFT code with r²SCAN, at the same k-point, on the structures that VASP relaxed: the perfect cell's and the defect's at charges of +1, 0 and −1, and also as the trapped hole distorts it. The elements' energies are our DFT code's too, as the chemical potentials are. The structures, the spins, the orbitals that decide which states count and the relaxation that follows a capture are VASP's. So are r²SCAN's own gap and band edges above, and the energy by which the perfect crystal traps a carrier, which therefore compares only roughly with the energies here.", "At the level (0/−1) the hole is localised on a single O (one with 1 Al, 1 Hf and 1 Sr neighbours). Its energy is taken from the orbital that it empties, in the distorted cell with that orbital filled, since r²SCAN would spread it out, and moves with the valence-band top from r²SCAN to HSE06. It isn't known whether the defect can turn positive, since no starting structure put a second hole into the first one's distortion.", "At a charge of −1, it has 4 O at 1.73 Å, where Si had 4 O at 1.62 Å. At a charge of 0 the defect has the localised hole. 83% of its orbital is on one O. The O's bond to Al, of 1.72 Å, lengthens by 0.07 Å, its bond to Hf, of 1.98 Å, lengthens by 0.23 Å, and its bond to Sr, of 2.50 Å, lengthens by 0.20 Å.", "These energies put the crystal 2 meV per atom above its competing phases of other formulas, which is within the functional's error, so it is taken as level with them, which narrows the chemical potentials' range or fixes them.", "At a charge of 0 the defect can capture an electron from the conduction-band bottom, which frees 4.79 eV. The atoms then move, by 3.6 amu^½ Å in mass-weighted distance, and give 1.58 eV to phonons, so the emission peaks at 3.21 eV. Of that relaxation, 0.45 eV is the correction for the cell's size, mostly for the ions' polarisation beyond it. The motion and its forces are only those within the cell. By the forces that set off that motion, the phonons' mean energy is 59 meV, and so the Huang–Rhys factor is 27. That makes the band 0.72 eV wide at half its height in the cold, and 0.80 eV at 300 K. The two states' parabolas cross 1.6 eV up, which is the classical barrier to capture without light. Any error in HSE06's gap passes into these energies. Stiff modes rule the phonons' mean energy, so the Huang–Rhys factor is a lower bound. The electron is taken from its band's edge, though by this method it first traps itself in this crystal, by 0.17 eV, which would lower the zero-phonon line by as much. In our tests in GaN, this method's emission peaks were 0.15 to 0.9 eV too low.", "By this method a hole also traps itself in the perfect crystal, by 0.81 eV, so no more than the rest of its depth binds it to the defect.", "With the Fermi level at the valence-band top, the formation energy is 3.31 eV at a charge of +1. By these runs that charge is never stable, and in a larger cell the defect may not keep it.", "O₂ is taken as no richer than at 1000 K and 1 bar, and all else is at 0 K. With the Fermi level less than 2.59 eV below the conduction-band bottom its energy is below zero, so it would form until it had pushed the Fermi level back.", "Only the nearest neighbours are listed, so longer bonds may be left out. HSE06 often makes so wide a gap too narrow, by a few tenths of an eV or, in the widest, by over 2 eV, so levels may lie further from one edge or both than is given, and one just inside the true gap may be missed. The edges' error also passes into the formation energies of charged states, and of those with a shallow or localised carrier."]}, "run_times": {"this_property": ["Our DFT code, r²SCAN single point (28 atoms, 48 k-points): 16 s on 4 vCPUs (Intel Xeon).", "Our DFT code, HSE06 single point with band energies (28 atoms, 18 k-points, bands at 1 k-point): 89 s on 16 vCPUs (Intel Xeon).", "Our DFT code, r²SCAN single point with band energies (28 atoms, 75 k-points, bands at 4 k-points): 23 s on 4 vCPUs (Intel Xeon).", "Our DFT code, r²SCAN DFPT Γ-point phonons, permittivity and Born charges with their ground state (28 atoms, 48 k-points, further k-points of its own for the field's response): 80 s on 16 vCPUs (AMD EPYC).", "pydefect, finite-size charge corrections, 18 runs: 2 to 5 s each on 4 vCPUs, summing to 52 s.", "Our DFT code, r²SCAN single point, 5 runs (84 atoms, 1 k-point): from 61 s (charged cell) to 2.3 min (spin-polarised) on 4 vCPUs (Intel Xeon), summing to 6.9 min.", "Our DFT code, r²SCAN single point with band energies (28 atoms, 75 k-points, bands at 13 k-points): 53 s on 4 vCPUs (Intel Xeon).", "Its runs, timed or not, include those on the perfect crystal, and any on an element, but not those behind its hull of competing phases."]}}